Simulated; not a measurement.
{"formula": "C12H8FeN2", "space_group": "P2_1/m", "property": "band gap", "method": {"name": "HSE06, without phonons or spin–orbit coupling, but for the values that name the coupling", "program": "dft", "known_error": "In our tests on crystals of molecules or rare-gas atoms, HSE06's gap was 2 to 4.6 eV narrower than our G₀W₀'s and 3.8 narrower than one measured band gap, though 0.3 above one edge of absorption."}, "notes": ["If this gap lies between the filled and the empty d levels of Fe, HSE06 may overstate it, since in pyrite it sets such levels over 1 eV farther apart than GW does (Zhang and Jiang, 2021, Front. Chem. 9, 747972).", "Coordinates of k are in the reciprocal axes of the conventional cell."], "values": {"band_gap_eV": 4.37, "gap_type": "direct", "valence_top_at": "zone-boundary point k = (0.5, 0, −0.5)", "conduction_bottom_at": "zone-boundary point k = (0.5, 0, −0.5)", "least_direct_gap_eV": 4.37, "band_gap_with_spin_orbit_eV": 4.36}, "structure": {"cell": {"a": 6.424, "b": 11.262, "c": 6.733, "beta": 111.77}, "sites": [["N", "4f", 0.0551, 0.0511, 0.2562], ["H", "2e", 0.8653, 0.25, 0.96], ["H", "2e", 0.9394, 0.25, 0.4467], ["H", "4f", 0.1758, 0.1294, 0.7901], ["H", "4f", 0.3175, 0.5566, 0.611], ["H", "4f", 0.3947, 0.557, 0.1013], ["Fe", "2e", 0.5165, 0.25, 0.1125], ["C", "2e", 0.6852, 0.25, 0.9097], ["C", "2e", 0.7618, 0.25, 0.412], ["C", "4f", 0.2093, 0.112, 0.2863], ["C", "4f", 0.3195, 0.1866, 0.8189], ["C", "4f", 0.3743, 0.6472, 0.6209], ["C", "4f", 0.3984, 0.1853, 0.3278], ["C", "4f", 0.454, 0.6476, 0.1243]], "relaxed_in": "r²SCAN+rVV10", "starting_structure": "a measured one from the Crystallography Open Database"}, "ground_state": {"method": "r²SCAN+rVV10", "program": "dft", "energy_above_hull_meV_per_atom": 291, "band_gap_eV": 2.79, "magnetic_order": "none"}, "notes_on_the_results": {"notes": ["The gap with spin–orbit coupling is HSE06's, less the 0.01 eV that the coupling takes from the gap in r²SCAN on this structure."]}, "run_times": {"this_property": ["HSE06 single point with band energies (46 atoms, 18 k-points, bands at 7 k-points): 32 s on 16 vCPUs (Intel Xeon).", "r²SCAN single point (46 atoms, 18 k-points): 14 s on 4 vCPUs (Intel Xeon).", "r²SCAN single point (46 atoms, 90 k-points): 15 s on 16 vCPUs (Intel Xeon).", "r²SCAN single point with band energies, 3 runs (46 atoms, 18 k-points): from 12 s (bands at 50 k-points) to 15 s (bands at 82 k-points) on 16 vCPUs (Intel Xeon), summing to 40 s.", "r²SCAN+SOC single point with band energies (46 atoms, 18 k-points, with a search for the band edges over many further k-points): 22 s on 16 vCPUs (Intel Xeon).", "Together these used 30 vCPU-minutes.", "Of these, the runs added for a study of the band edges with spin–orbit coupling (methods run: r²SCAN, r²SCAN+SOC) used 21 vCPU-minutes.", "A calculation may also rest on runs that weren't added for it."]}}